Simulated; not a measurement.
{"formula": "Ba9Pb3N2", "space_group": "P-3m1", "property": "plasma frequency and Fermi velocity", "method": {"name": "r²SCAN", "program": "The DFT code and BoltzTraP2 26.3.1", "known_error": "In our tests on 28 metals, its plasma frequencies missed the measured ones by 13% in the median and were mostly too high, most of all in the magnets Fe and FeSn, at 1.7 and 2.6 times the measured."}, "notes": ["BoltzTraP2 interpolated the bands from 885 irreducible k-points. The sums over the Fermi surface are at 300 K, without spin–orbit coupling. The plasma frequency is Drude's, unscreened. All electrons are taken to have one mean free path λ, which isn't calculated. Correlations that make electrons heavier are left out."], "caution": "Some of these results are doubtful; see the notes after them.", "structure": {"cell": {"a": 7.877, "c": 9.708}, "sites": [["Ba", "3e", 0.5, 0, 0], ["Ba", "6i", 0.1754, 0.8246, 0.3218], ["Pb", "1a", 0, 0, 0], ["Pb", "2d", "1/3", "2/3", 0.6652], ["N", "2d", "1/3", "2/3", 0.1824]], "relaxed_in": "r²SCAN", "starting_structure": "a calculated one from the Alexandria database"}, "values": {"plasma_frequency_eV": 0.89, "rms_fermi_velocity_1e5_m_per_s": 2.37, "resistivity_times_mean_free_path_1e-16_ohm_m2": 187, "lowest_plasma_frequency_eV": 0.87, "highest_plasma_frequency_eV": 0.93, "resistivity_times_mean_free_path_along_best_axis_1e-16_ohm_m2": 187, "resistivity_times_mean_free_path_along_worst_axis_1e-16_ohm_m2": 187}, "ground_state": {"method": "r²SCAN", "program": "dft", "energy_above_hull_meV_per_atom": 0, "magnetic_order": "none"}, "notes_on_the_results": {"notes": ["The plasma frequency is 0.87 eV in the ab plane and 0.93 along c, with a root mean square of 0.89. On their own k-mesh, these sums have 0.20 states per eV and atom at the Fermi level.", "In this method it has few carriers, whose number rests on a slight overlap of the bands, so these figures are only rough.", "The remaining notes are on the crystal's structure and ground state.", "Spin–orbit coupling takes the ground state's density of states at the Fermi level from 0.22 to 0.27 per eV per atom."]}, "run_times": {"this_property": ["r²SCAN single point with band energies, 9 runs (14 atoms, 100 k-points): from 10 s (bands at 24 k-points) to 79 s (bands at 885 k-points) on 16 vCPUs (Intel Xeon), summing to 5.7 min.", "BoltzTraP2, band interpolation and Boltzmann transport, 5 runs (14 atoms): from 2 s (10 bands, 24 irreducible k-points) to 5 s (10 bands, 885 irreducible k-points) on 4 vCPUs (AMD EPYC), summing to 13 s.", "Together these used 93 vCPU-minutes."]}}